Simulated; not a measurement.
{"formula": "Pt2AuIn4", "space_group": "R-3m", "property": "electric field gradients and quadrupole couplings", "method": {"name": "r²SCAN", "program": "dft", "known_error": "These runs use's own PAW data, which differ from the ground state's."}, "notes": ["The gradients are for atoms at rest. Vzz is the tensor's principal value of largest size. A coupling is the size of eQVzz/h, for the isotope's tabulated quadrupole moment Q (Stone, IAEA, INDC(NDS)-0833, 2021). A site's number counts its element's sites in the structure's order.", "Spin–orbit coupling is left out, which can move the gradients at and beside Pt, Au and In. In our tests it moved some heavy elements' by next to nothing, and Bi's in Bi₂Se₃ by over half.", "At Pt, In1 and In2, a coarser mesh of k-points may change the gradient by up to a quarter, or by 0.04 × 10²¹ V/m² where it is small.", "We haven't compared a gradient at Pt with measurement, so the known error doesn't cover it."], "structure": {"cell": {"a": 4.301, "c": 28.457}, "sites": [["Pt", "6c", 0, 0, 0.0976], ["Au", "3a", 0, 0, 0], ["In", "6c", 0, 0, 0.1974], ["In", "6c", 0, 0, 0.386]], "relaxed_in": "r²SCAN", "starting_structure": "a calculated one from the Alexandria database"}, "values": {"sites": {"Pt": {"Vzz_1e21_V_per_m2": -18.6, "asymmetry": 0.0}, "Au": {"Vzz_1e21_V_per_m2": -34.9, "asymmetry": 0.0, "Vzz_axis": "along c (towards a neighbouring Pt)", "isotope": "197Au", "quadrupole_coupling_size_MHz": 461, "highest_NQR_line_MHz": 231}, "In1": {"Vzz_1e21_V_per_m2": -2.83, "asymmetry": 0.0, "isotope": "115In", "quadrupole_coupling_size_MHz": 52.9, "highest_NQR_line_MHz": 8.81}, "In2": {"Vzz_1e21_V_per_m2": 7.26, "asymmetry": 0.0, "isotope": "115In", "quadrupole_coupling_size_MHz": 136, "highest_NQR_line_MHz": 22.6}}}, "ground_state": {"method": "r²SCAN", "program": "dft", "energy_above_hull_meV_per_atom": 32, "magnetic_order": "none"}, "notes_on_the_results": {"notes": ["By Löwdin's projections in the DFT code, Au's d orbitals hold 9.64 electrons, and dxy + dx²−y² − (dxz + dyz)/2 − dz² is +0.03, with z along the axis of Vzz. These counts move charge from anions to cations, so they compare only between sites with like neighbours, and to about 0.03 electron. A positive imbalance makes Vzz more positive, but uneven p orbitals, which aren't counted, often outweigh it.", "The gradient at Pt is what is left of large parts that cancel.", "The gradient at Au is less sure than the known error says. Those of linear gold(I) were 11 to 38% too small, and those of square-planar gold(III) up to 1.9 mm/s off, most of all where the measured one is near zero."]}, "run_times": {"this_property": ["r²SCAN single point with electric field gradients (7 atoms, 3,200 k-points): 83 s on 4 vCPUs (Intel Xeon).", "r²SCAN single point with electric field gradients on a coarser k-mesh as a check (7 atoms, 1,350 k-points): 15 s on 4 vCPUs (Intel Xeon).", "r²SCAN single point (7 atoms, 722 k-points): 21 s on 4 vCPUs (AMD EPYC).", "Together these used 7.9 vCPU-minutes."]}}